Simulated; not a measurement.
{"formula": "RbNaBi2O4", "space_group": "C2", "property": "refractive index and optical absorption", "method": {"name": "r²SCAN by independent particles, moved to HSE06's gap, without excitons, local fields, phonons or spin–orbit coupling", "program": "dft", "known_error": "In our tests on 54 crystals with direct gaps over 1.2 eV, it missed the refractive index measured below the gap by 3% on average, while Abbe numbers were about a quarter too high, and absorption near the edge was often only half the measured."}, "notes": ["If p, d or f levels of Bi form a band edge, spin–orbit coupling mixes them, which can brighten a weak or forbidden transition, though not one that parity forbids, and can shrink the spread between polarisations.", "The onsets share the error of HSE06's gap. In our tests on 150 semiconductors to which it gave 1 to 4 eV, HSE06 missed the measured gap by 0.3 eV on average, and was up to about 1 eV too narrow in ionic ones.", "Coordinates of k are in the reciprocal axes of the conventional cell.", "The remaining notes are on the crystal's structure and ground state.", "With spin–orbit coupling a gap in r²SCAN is usually too narrow, so it needn't be nearer the real one than the gap without."], "caution": "Some of these results are doubtful; see the notes after them.", "structure": {"cell": {"a": 7.676, "b": 9.045, "c": 5.858, "beta": 127.29}, "sites": [["Rb", "2a", 0, 0, 0], ["Na", "2b", 0, 0.2277, 0.5], ["Bi", "2a", 0, 0.567, 0], ["Bi", "2b", 0, 0.7606, 0.5], ["O", "4c", 0.2049, 0.6216, 0.477], ["O", "4c", 0.2066, 0.7138, 0.9914]], "relaxed_in": "r²SCAN", "starting_structure": "a calculated one from the Open Quantum Materials Database"}, "values": {"refractive_index_at_long_wavelengths": 1.97, "electronic_permittivity": 3.87, "refractive_index_at_589_nm": 2.04, "refractive_index_at_589_nm_by_polarisation": {"along b": 1.96, "nearly perpendicular to the bc plane": 2.02, "at 6° from c": 2.14}, "birefringence_at_long_wavelengths": 0.156, "birefringence_at_589_nm": 0.179, "abbe_number": 17, "onset_of_direct_absorption_at_1_per_μm_eV": 3.27, "onset_above_band_gap_eV": 0.18, "onset_of_direct_absorption_at_10_per_μm_eV": 4.16, "direct_absorption_at_589_nm_per_μm": 0, "efficiency_of_an_ideal_solar_cell_0.5_μm_thick_by_direct_absorption_percent": 2.3}, "ground_state": {"method": "r²SCAN", "program": "dft", "energy_above_hull_meV_per_atom": 40, "magnetic_order": "none"}, "notes_on_the_results": {"notes": ["Every transition is moved up by 0.61 eV, which makes the least direct gap 3.11 eV, as in HSE06. That is also its band gap, to within 0.02 eV.", "The transition across r²SCAN's least direct gap, at a point near k = (0.1, 1, 0.06), is weak: its Kane energy 2|p|²/m is 0.25 eV, as a mean over polarisations. The first transition at that point whose mean Kane energy is 1 eV or more lies 0.70 eV higher.", "Some polarisation reaches 1 per μm at 3.13 eV, and at 3.78 eV all of them do, a spread of 0.66 eV. The first polarisation lies along b and the last at 20° from c, 90° apart.", "Up to 10 eV, the mean ε₂, smoothed by 0.1 eV, has peaks of 4.5 at 6.9 eV and 4.0 at 7.9 eV.", "Sunlight (AM1.5G) offers 1.4 mA/cm² above the band gap of 3.09 eV, of which a film 500 nm thick on a mirror, with no reflection at its front, absorbs 0.9. With only the radiative loss of a perfect absorber with that gap, a film's efficiency would be 2.3%.", "Spin–orbit coupling, which is left out, narrows the least direct gap by 0.11 eV, and may move the onsets by as much.", "The remaining notes are on the crystal's structure and ground state.", "Without spin–orbit coupling, a wide gap in r²SCAN of an oxide of Bi is typically within about 10% of the measured edge of absorption."]}, "run_times": {"this_property": ["HSE06 single point with band energies (8 atoms, 60 k-points, bands at 4 k-points): 24 s on 16 vCPUs (Intel Xeon).", "r²SCAN single point with independent-particle optics (8 atoms, 90 k-points, 68 bands, k·p interpolation between the k-points): 55 s on 4 vCPUs (Intel Xeon).", "r²SCAN single point with independent-particle optics (8 atoms, 90 k-points, 1 k-point for the optics, 14 empty bands): 23 s on 4 vCPUs (Intel Xeon).", "Together these used 12 vCPU-minutes."]}}